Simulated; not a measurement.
{"formula": "LuAl2", "space_group": "Fd-3m", "property": "relaxed structure and ground state", "method": {"name": "r²SCAN", "program": "VASP 6.6.1", "in_general": "The crystal is relaxed with density functional theory in VASP, a plane-wave PAW code, using r²SCAN, a meta-GGA functional, with spin. DFT starts from a learned potential's guess (PET-MAD or PET-OMat) where that lies near the starting structure, and from the starting structure too where the guess goes far. A few collinear magnetic orders are tried wherever a moment survives, and the relaxation keeps the starting symmetry unless such an order lowers it. All this is at 0 K, for perfectly ordered crystals, without zero-point energy, spin–orbit coupling, a Hubbard U or long-range dispersion forces. VASP gives the energies, forces and stresses, and our own optimiser moves the atoms and the cell, with the stress corrected for the finite cutoff."}, "values": {"volume_Å3_per_atom": 19.08, "density_g_per_cm3": 6.64, "formation_energy_eV_per_atom": -0.537, "cohesive_energy_eV_per_atom": 4.37, "band_gap_eV": 0.0, "magnetic_order": "none"}, "structure": {"origin_choice": 2, "cell": {"a": 7.708}, "sites": [["Lu", "8a", 0.125, 0.125, 0.125], ["Al", "16d", 0.5, 0.5, 0.5]], "relaxed_in": "r²SCAN", "starting_structure": "a calculated one from the Materials Project", "before_relaxation": {"space_group": "Fd-3m", "origin_choice": 2, "cell": {"a": 7.712}, "sites": [["Lu", "8a", 0.125, 0.125, 0.125], ["Al", "16d", 0.5, 0.5, 0.5]]}}, "notes_on_the_results": {"notes": ["Relaxed LuAl₂: space group Fd-3m, 6 atoms in the primitive cell, 19.08 Å³ per atom, 6.64 g/cm³", "Neighbours: Lu has 12 Al at 3.20 Å and 4 Lu at 3.34 Å. Al has 6 Al at 2.73 Å and 6 Lu at 3.20 Å [icosahedron].", "Formation energy: −0.537 eV per atom, from hcp Lu (space group P6_3/mmc, ferromagnetic in r²SCAN, unlike the real metal; the moments lower it by about 25 meV per atom) and fcc Al (space group Fm-3m).", "Cohesive energy: 4.37 eV per atom, from free atoms. The elements' own are Lu 4.31, Al 3.60. These all leave out spin–orbit coupling, which usually lowers a free atom's energy more than a bound one's, and so would probably lower the crystal's cohesive energy.", "Magnetism: no moments. No lower state came from starting with parallel spins.", "Band gap (r²SCAN): none, so it is a metal. The density of states at the Fermi level, averaged over about 0.1 eV, is 0.56 per eV per atom."]}, "run_times": {"this_calculation": ["VASP, r²SCAN single point, 4 runs (6 atoms): from 61 s (6×6×6 k-mesh, light settings) to 2.3 min (6×6×6 k-mesh, spin-polarised, light settings) on 4 vCPUs (AMD EPYC), summing to 6.4 min.", "The learned potential PET-OMat, finite-difference Hessian to precondition DFT's relaxation (6 atoms): 10 s on 4 vCPUs (Intel Xeon).", "VASP, r²SCAN relaxation (6 atoms, 6×6×6 k-mesh, 2 steps): 3.1 min on 4 vCPUs (AMD EPYC).", "VASP, r²SCAN single point with band energies (6 atoms, 7×7×7 k-mesh, bands at 45 k-points): 3.1 min on 4 vCPUs (AMD EPYC).", "Together these used 51 vCPU-minutes."]}}